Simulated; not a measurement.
{"series": "dissociative adsorption, as the site's atoms change (reaction: Si₂H₆(g) → SiH₃* + SiH₃*; crystal: Si; face: (001)-2×1; cover of the other sites: H; site: the two atoms of one dimer)", "what_changes": "the site's atoms", "about": "These values are gathered from the members' own records, and the series may have further members that aren't given here. A pair of members is compared in the methods that have both. The methods disagree on it if two put it in opposite orders, each by more than any stated margin, and it's otherwise too close to tell if one is within that margin. Signs are counted likewise. A percentage is null where the mean size is within the margin. Agreement between methods doesn't show that they're right.", "quantities": [{"quantity": "the barrier from the lowest earlier minimum on the surface to the saddle, in eV", "methods_and_checks": [{"for": ["at the two atoms of one dimer (bare Ge and bare Ge)"], "about": "Plane-wave PAW DFT on slabs in the DFT code, with no zero-point terms. A learned potential proposed the structures, r²SCAN+rVV10 converged them, and any other method is a single point on those. This sort of step missed our check against measurements. Against 3 measured activation energies of hydrides' and HCl's sticking on Si(001) and Ge(001), with zero-point terms added and the lowest of our mechanisms for each, r²SCAN+rVV10 was off by 0.33 eV on average (98% of their mean size), and too low in each. On the same structures the error was 0.26 eV (77%) in HSE06-D3(BJ), 0.21 eV (62%) in rev-vdW-DF2, 0.19 eV (57%) in RPBE. An apparent activation energy of sticking is only a rough measure of the saddle's energy from the gas. RPBE has no dispersion term, so can put a state that dispersion binds, as it does a large adsorbed molecule, far too high. The methods' agreement is therefore also counted without it."}, {"for": ["at the two atoms of one dimer (bare Si and bare As)", "at the two atoms of one dimer (bare Si and bare C)", "at the two atoms of one dimer (bare Si and bare Ga)", "at the two atoms of one dimer (bare Si and bare Ge)", "at the two atoms of one dimer (bare Si and bare P)", "at the two atoms of one dimer (bare Si and bare Sb)", "at the two atoms of one dimer (bare Si and bare Si)", "at the two atoms of one dimer (bare Si and bare Sn)"], "about": "Plane-wave PAW DFT on slabs in the DFT code, with no zero-point terms. A learned potential proposed the structures, r²SCAN+rVV10 converged them, and any other method is a single point on those. This sort of step missed our check against measurements. Against 3 measured activation energies of hydrides' and HCl's sticking on Si(001) and Ge(001), with zero-point terms added and the lowest of our mechanisms for each, r²SCAN+rVV10 was off by 0.33 eV on average (98% of their mean size), and too low in each. On the same structures the error was 0.26 eV (77%) in HSE06-D3(BJ), 0.21 eV (62%) in rev-vdW-DF2, 0.19 eV (57%) in RPBE. An apparent activation energy of sticking is only a rough measure of the saddle's energy from the gas. RPBE has no dispersion term, so can put a state that dispersion binds, as it does a large adsorbed molecule, far too high. The methods' agreement is therefore also counted without it. A value “on a cluster” is a hybrid's on the slab, corrected to the named method on a cluster that is cut from it, and so isn't independent of that hybrid's."}], "members": [{"member": "at the two atoms of one dimer (bare Ge and bare Ge)", "r²SCAN+rVV10": 0.82, "HSE06-D3(BJ)": 0.84, "rev-vdW-DF2": 0.88, "RPBE": 0.94, "ωB97M-V": 1.0}, {"member": "at the two atoms of one dimer (bare Si and bare As)", "r²SCAN+rVV10": 0.51, "CCSD(T) on a cluster": 0.75, "HSE06-D3(BJ)": 0.6, "rev-vdW-DF2": 0.53, "RPBE": 0.56, "ωB97M-V on a cluster": 0.7}, {"member": "at the two atoms of one dimer (bare Si and bare C)", "r²SCAN+rVV10": 0.49, "CCSD(T) on a cluster": 0.68, "HSE06-D3(BJ)": 0.41, "rev-vdW-DF2": 0.5, "RPBE": 0.57, "ωB97M-V": 0.58}, {"member": "at the two atoms of one dimer (bare Si and bare Ga)", "r²SCAN+rVV10": 0.5, "CCSD(T) on a cluster": 0.71, "HSE06-D3(BJ)": 0.52, "rev-vdW-DF2": 0.48, "RPBE": 0.6, "ωB97M-V on a cluster": 0.65}, {"member": "at the two atoms of one dimer (bare Si and bare Ge)", "r²SCAN+rVV10": 0.66, "CCSD(T) on a cluster": 0.71, "HSE06-D3(BJ)": 0.57, "rev-vdW-DF2": 0.7, "RPBE": 0.82, "ωB97M-V": 0.66}, {"member": "at the two atoms of one dimer (bare Si and bare P)", "r²SCAN+rVV10": 0.5, "CCSD(T) on a cluster": 0.73, "HSE06-D3(BJ)": 0.58, "rev-vdW-DF2": 0.51, "RPBE": 0.38, "ωB97M-V on a cluster": 0.68}, {"member": "at the two atoms of one dimer (bare Si and bare Sb)", "note": "Other bonds changed too, so its value isn't this step's."}, {"member": "at the two atoms of one dimer (bare Si and bare Si)", "r²SCAN+rVV10": 0.53, "CCSD(T) on a cluster": 0.74, "HSE06-D3(BJ)": 0.59, "rev-vdW-DF2": 0.53, "RPBE": 0.53, "ωB97M-V on a cluster": 0.77}, {"member": "at the two atoms of one dimer (bare Si and bare Sn)", "note": "Its own record lists a doubt. Its reaction energy is for the product in which SiH₃ goes to the Sn atom and SiH₃ to the Si atom, and its other values are for a path on which SiH₃ goes to the Si atom and SiH₃ to the Sn atom.", "r²SCAN+rVV10": 0.44, "CCSD(T) on a cluster": 0.48, "HSE06-D3(BJ)": 0.37, "rev-vdW-DF2": 0.42, "RPBE": 0.61, "ωB97M-V on a cluster": 0.42}], "agreement": {"margin": 0.03, "all methods but RPBE and CCSD(T) on a cluster and ωB97M-V on a cluster": {"on_each_member's_sign": {"agree": 8, "disagree": 0}, "on_each_pair's_order": {"agree": 15, "disagree": 0, "too_close_to_tell": 13}}, "all methods": {"on_each_member's_sign": {"agree": 8, "disagree": 0}, "on_each_pair's_order": {"agree": 8, "disagree": 10, "too_close_to_tell": 10}}, "HSE06-D3(BJ) against r²SCAN+rVV10": {"on_each_member's_sign": {"agree": 8, "disagree": 0}, "on_each_pair's_order": {"agree": 16, "disagree": 0, "too_close_to_tell": 12}, "mean_difference": 0.00375, "mean_absolute_difference_as_percent_of_the_mean_size": 11.5, "mean_absolute_difference_in_changes_between_members_as_percent_of_their_mean_size": 67.9}, "rev-vdW-DF2 against r²SCAN+rVV10": {"on_each_member's_sign": {"agree": 8, "disagree": 0}, "on_each_pair's_order": {"agree": 18, "disagree": 0, "too_close_to_tell": 10}, "mean_difference": 0.0125, "mean_absolute_difference_as_percent_of_the_mean_size": 4.0, "mean_absolute_difference_in_changes_between_members_as_percent_of_their_mean_size": 25.5}, "ωB97M-V against r²SCAN+rVV10": {"on_each_member's_sign": {"agree": 3, "disagree": 0}, "on_each_pair's_order": {"agree": 3, "disagree": 0}, "mean_difference": 0.09, "mean_absolute_difference_as_percent_of_the_mean_size": 13.7, "mean_absolute_difference_in_changes_between_members_as_percent_of_their_mean_size": 54.5}, "RPBE against r²SCAN+rVV10": {"on_each_member's_sign": {"agree": 8, "disagree": 0}, "on_each_pair's_order": {"agree": 13, "disagree": 5, "too_close_to_tell": 10}, "mean_difference": 0.07, "mean_absolute_difference_as_percent_of_the_mean_size": 18.0, "mean_absolute_difference_in_changes_between_members_as_percent_of_their_mean_size": 84.8}, "CCSD(T) on a cluster against r²SCAN+rVV10": {"on_each_member's_sign": {"agree": 7, "disagree": 0}, "on_each_pair's_order": {"agree": 7, "disagree": 1, "too_close_to_tell": 13}, "mean_difference": 0.167, "mean_absolute_difference_as_percent_of_the_mean_size": 32.2, "mean_absolute_difference_in_changes_between_members_as_percent_of_their_mean_size": 130.7}, "ωB97M-V on a cluster against r²SCAN+rVV10": {"on_each_member's_sign": {"agree": 5, "disagree": 0}, "on_each_pair's_order": {"agree": 4, "disagree": 0, "too_close_to_tell": 6}, "mean_difference": 0.148, "mean_absolute_difference_as_percent_of_the_mean_size": 31.5, "mean_absolute_difference_in_changes_between_members_as_percent_of_their_mean_size": 294.7}}}, {"quantity": "the largest rise on the whole way from the reactants to the products, any desorption included, in eV", "methods_and_checks": [{"for": ["at the two atoms of one dimer (bare Ge and bare Ge)"], "about": "Plane-wave PAW DFT on slabs in the DFT code, with no zero-point terms. A learned potential proposed the structures, r²SCAN+rVV10 converged them, and any other method is a single point on those. This sort of step missed our check against measurements. Against 3 measured activation energies of hydrides' and HCl's sticking on Si(001) and Ge(001), with zero-point terms added and the lowest of our mechanisms for each, r²SCAN+rVV10 was off by 0.33 eV on average (98% of their mean size), and too low in each. On the same structures the error was 0.26 eV (77%) in HSE06-D3(BJ), 0.21 eV (62%) in rev-vdW-DF2, 0.19 eV (57%) in RPBE. An apparent activation energy of sticking is only a rough measure of the saddle's energy from the gas. RPBE has no dispersion term, so can put a state that dispersion binds, as it does a large adsorbed molecule, far too high. The methods' agreement is therefore also counted without it."}, {"for": ["at the two atoms of one dimer (bare Si and bare As)", "at the two atoms of one dimer (bare Si and bare C)", "at the two atoms of one dimer (bare Si and bare Ga)", "at the two atoms of one dimer (bare Si and bare Ge)", "at the two atoms of one dimer (bare Si and bare P)", "at the two atoms of one dimer (bare Si and bare Sb)", "at the two atoms of one dimer (bare Si and bare Si)", "at the two atoms of one dimer (bare Si and bare Sn)"], "about": "Plane-wave PAW DFT on slabs in the DFT code, with no zero-point terms. A learned potential proposed the structures, r²SCAN+rVV10 converged them, and any other method is a single point on those. This sort of step missed our check against measurements. Against 3 measured activation energies of hydrides' and HCl's sticking on Si(001) and Ge(001), with zero-point terms added and the lowest of our mechanisms for each, r²SCAN+rVV10 was off by 0.33 eV on average (98% of their mean size), and too low in each. On the same structures the error was 0.26 eV (77%) in HSE06-D3(BJ), 0.21 eV (62%) in rev-vdW-DF2, 0.19 eV (57%) in RPBE. An apparent activation energy of sticking is only a rough measure of the saddle's energy from the gas. RPBE has no dispersion term, so can put a state that dispersion binds, as it does a large adsorbed molecule, far too high. The methods' agreement is therefore also counted without it. A value “on a cluster” is a hybrid's on the slab, corrected to the named method on a cluster that is cut from it, and so isn't independent of that hybrid's."}], "members": [{"member": "at the two atoms of one dimer (bare Ge and bare Ge)", "r²SCAN+rVV10": 0.82, "HSE06-D3(BJ)": 0.84, "rev-vdW-DF2": 0.88, "RPBE": 1.11, "ωB97M-V": 1.0}, {"member": "at the two atoms of one dimer (bare Si and bare As)", "r²SCAN+rVV10": 0.51, "CCSD(T) on a cluster": 0.75, "HSE06-D3(BJ)": 0.6, "rev-vdW-DF2": 0.53, "RPBE": 0.79, "ωB97M-V on a cluster": 0.7}, {"member": "at the two atoms of one dimer (bare Si and bare C)", "r²SCAN+rVV10": 0.49, "CCSD(T) on a cluster": 0.68, "HSE06-D3(BJ)": 0.41, "rev-vdW-DF2": 0.5, "RPBE": 0.88, "ωB97M-V": 0.58}, {"member": "at the two atoms of one dimer (bare Si and bare Ga)", "r²SCAN+rVV10": 0.5, "CCSD(T) on a cluster": 0.71, "HSE06-D3(BJ)": 0.52, "rev-vdW-DF2": 0.48, "RPBE": 0.73, "ωB97M-V on a cluster": 0.65}, {"member": "at the two atoms of one dimer (bare Si and bare Ge)", "r²SCAN+rVV10": 0.66, "CCSD(T) on a cluster": 0.71, "HSE06-D3(BJ)": 0.57, "rev-vdW-DF2": 0.7, "RPBE": 1.07, "ωB97M-V": 0.66}, {"member": "at the two atoms of one dimer (bare Si and bare P)", "r²SCAN+rVV10": 0.5, "CCSD(T) on a cluster": 0.73, "HSE06-D3(BJ)": 0.58, "rev-vdW-DF2": 0.51, "RPBE": 0.74, "ωB97M-V on a cluster": 0.68}, {"member": "at the two atoms of one dimer (bare Si and bare Sb)", "note": "Other bonds changed too, so its value isn't this step's."}, {"member": "at the two atoms of one dimer (bare Si and bare Si)", "r²SCAN+rVV10": 0.53, "CCSD(T) on a cluster": 0.74, "HSE06-D3(BJ)": 0.59, "rev-vdW-DF2": 0.53, "RPBE": 0.67, "ωB97M-V on a cluster": 0.77}, {"member": "at the two atoms of one dimer (bare Si and bare Sn)", "note": "Its own record lists a doubt. Its reaction energy is for the product in which SiH₃ goes to the Sn atom and SiH₃ to the Si atom, and its other values are for a path on which SiH₃ goes to the Si atom and SiH₃ to the Sn atom.", "r²SCAN+rVV10": 0.44, "CCSD(T) on a cluster": 0.48, "HSE06-D3(BJ)": 0.37, "rev-vdW-DF2": 0.42, "RPBE": 0.77, "ωB97M-V on a cluster": 0.42}], "agreement": {"margin": 0.03, "all methods but RPBE and CCSD(T) on a cluster and ωB97M-V on a cluster": {"on_each_member's_sign": {"agree": 8, "disagree": 0}, "on_each_pair's_order": {"agree": 15, "disagree": 0, "too_close_to_tell": 13}}, "all methods": {"on_each_member's_sign": {"agree": 8, "disagree": 0}, "on_each_pair's_order": {"agree": 9, "disagree": 10, "too_close_to_tell": 9}}, "HSE06-D3(BJ) against r²SCAN+rVV10": {"on_each_member's_sign": {"agree": 8, "disagree": 0}, "on_each_pair's_order": {"agree": 16, "disagree": 0, "too_close_to_tell": 12}, "mean_difference": 0.00375, "mean_absolute_difference_as_percent_of_the_mean_size": 11.5, "mean_absolute_difference_in_changes_between_members_as_percent_of_their_mean_size": 67.9}, "rev-vdW-DF2 against r²SCAN+rVV10": {"on_each_member's_sign": {"agree": 8, "disagree": 0}, "on_each_pair's_order": {"agree": 18, "disagree": 0, "too_close_to_tell": 10}, "mean_difference": 0.0125, "mean_absolute_difference_as_percent_of_the_mean_size": 4.0, "mean_absolute_difference_in_changes_between_members_as_percent_of_their_mean_size": 25.5}, "ωB97M-V against r²SCAN+rVV10": {"on_each_member's_sign": {"agree": 3, "disagree": 0}, "on_each_pair's_order": {"agree": 3, "disagree": 0}, "mean_difference": 0.09, "mean_absolute_difference_as_percent_of_the_mean_size": 13.7, "mean_absolute_difference_in_changes_between_members_as_percent_of_their_mean_size": 54.5}, "RPBE against r²SCAN+rVV10": {"on_each_member's_sign": {"agree": 8, "disagree": 0}, "on_each_pair's_order": {"agree": 14, "disagree": 3, "too_close_to_tell": 11}, "mean_difference": 0.289, "mean_absolute_difference_as_percent_of_the_mean_size": 51.9, "mean_absolute_difference_in_changes_between_members_as_percent_of_their_mean_size": 82.3}, "CCSD(T) on a cluster against r²SCAN+rVV10": {"on_each_member's_sign": {"agree": 7, "disagree": 0}, "on_each_pair's_order": {"agree": 7, "disagree": 1, "too_close_to_tell": 13}, "mean_difference": 0.167, "mean_absolute_difference_as_percent_of_the_mean_size": 32.2, "mean_absolute_difference_in_changes_between_members_as_percent_of_their_mean_size": 130.7}, "ωB97M-V on a cluster against r²SCAN+rVV10": {"on_each_member's_sign": {"agree": 5, "disagree": 0}, "on_each_pair's_order": {"agree": 4, "disagree": 0, "too_close_to_tell": 6}, "mean_difference": 0.148, "mean_absolute_difference_as_percent_of_the_mean_size": 31.5, "mean_absolute_difference_in_changes_between_members_as_percent_of_their_mean_size": 294.7}}}, {"quantity": "the saddle's energy from the gas, in eV", "methods_and_checks": [{"for": ["at the two atoms of one dimer (bare Ge and bare Ge)"], "about": "Plane-wave PAW DFT on slabs in the DFT code, with no zero-point terms. A learned potential proposed the structures, r²SCAN+rVV10 converged them, and any other method is a single point on those. This sort of step missed our check against measurements. Against 3 measured activation energies of hydrides' and HCl's sticking on Si(001) and Ge(001), with zero-point terms added and the lowest of our mechanisms for each, r²SCAN+rVV10 was off by 0.33 eV on average (98% of their mean size), and too low in each. On the same structures the error was 0.26 eV (77%) in HSE06-D3(BJ), 0.21 eV (62%) in rev-vdW-DF2, 0.19 eV (57%) in RPBE. An apparent activation energy of sticking is only a rough measure of the saddle's energy from the gas. RPBE has no dispersion term, so can put a state that dispersion binds, as it does a large adsorbed molecule, far too high. The methods' agreement is therefore also counted without it."}, {"for": ["at the two atoms of one dimer (bare Si and bare As)", "at the two atoms of one dimer (bare Si and bare C)", "at the two atoms of one dimer (bare Si and bare Ga)", "at the two atoms of one dimer (bare Si and bare Ge)", "at the two atoms of one dimer (bare Si and bare P)", "at the two atoms of one dimer (bare Si and bare Sb)", "at the two atoms of one dimer (bare Si and bare Si)", "at the two atoms of one dimer (bare Si and bare Sn)"], "about": "Plane-wave PAW DFT on slabs in the DFT code, with no zero-point terms. A learned potential proposed the structures, r²SCAN+rVV10 converged them, and any other method is a single point on those. This sort of step missed our check against measurements. Against 3 measured activation energies of hydrides' and HCl's sticking on Si(001) and Ge(001), with zero-point terms added and the lowest of our mechanisms for each, r²SCAN+rVV10 was off by 0.33 eV on average (98% of their mean size), and too low in each. On the same structures the error was 0.26 eV (77%) in HSE06-D3(BJ), 0.21 eV (62%) in rev-vdW-DF2, 0.19 eV (57%) in RPBE. An apparent activation energy of sticking is only a rough measure of the saddle's energy from the gas. RPBE has no dispersion term, so can put a state that dispersion binds, as it does a large adsorbed molecule, far too high. The methods' agreement is therefore also counted without it. A value “on a cluster” is a hybrid's on the slab, corrected to the named method on a cluster that is cut from it, and so isn't independent of that hybrid's."}], "members": [{"member": "at the two atoms of one dimer (bare Ge and bare Ge)", "r²SCAN+rVV10": 0.39, "HSE06-D3(BJ)": 0.25, "rev-vdW-DF2": 0.5, "RPBE": 1.11, "ωB97M-V": 0.46}, {"member": "at the two atoms of one dimer (bare Si and bare As)", "r²SCAN+rVV10": 0.11, "CCSD(T) on a cluster": 0.23, "HSE06-D3(BJ)": -0.02, "rev-vdW-DF2": 0.1, "RPBE": 0.79, "ωB97M-V on a cluster": 0.14}, {"member": "at the two atoms of one dimer (bare Si and bare C)", "r²SCAN+rVV10": 0.03, "CCSD(T) on a cluster": 0.12, "HSE06-D3(BJ)": -0.25, "rev-vdW-DF2": 0.03, "RPBE": 0.88, "ωB97M-V": -0.05}, {"member": "at the two atoms of one dimer (bare Si and bare Ga)", "r²SCAN+rVV10": 0.05, "CCSD(T) on a cluster": 0.22, "HSE06-D3(BJ)": -0.09, "rev-vdW-DF2": 0.07, "RPBE": 0.73, "ωB97M-V on a cluster": 0.15}, {"member": "at the two atoms of one dimer (bare Si and bare Ge)", "r²SCAN+rVV10": 0.14, "CCSD(T) on a cluster": 0.14, "HSE06-D3(BJ)": -0.13, "rev-vdW-DF2": 0.18, "RPBE": 1.07, "ωB97M-V": 0.02}, {"member": "at the two atoms of one dimer (bare Si and bare P)", "r²SCAN+rVV10": 0.1, "CCSD(T) on a cluster": 0.2, "HSE06-D3(BJ)": -0.04, "rev-vdW-DF2": 0.09, "RPBE": 0.74, "ωB97M-V on a cluster": 0.12}, {"member": "at the two atoms of one dimer (bare Si and bare Sb)", "note": "Other bonds changed too, so its value isn't this step's."}, {"member": "at the two atoms of one dimer (bare Si and bare Si)", "r²SCAN+rVV10": 0.07, "CCSD(T) on a cluster": 0.29, "HSE06-D3(BJ)": -0.05, "rev-vdW-DF2": 0.1, "RPBE": 0.67, "ωB97M-V on a cluster": 0.21}, {"member": "at the two atoms of one dimer (bare Si and bare Sn)", "note": "Its own record lists a doubt. Its reaction energy is for the product in which SiH₃ goes to the Sn atom and SiH₃ to the Si atom, and its other values are for a path on which SiH₃ goes to the Si atom and SiH₃ to the Sn atom.", "r²SCAN+rVV10": -0.1, "CCSD(T) on a cluster": -0.08, "HSE06-D3(BJ)": -0.32, "rev-vdW-DF2": -0.08, "RPBE": 0.77, "ωB97M-V on a cluster": -0.21}], "agreement": {"margin": 0.03, "all methods but RPBE and CCSD(T) on a cluster and ωB97M-V on a cluster": {"on_each_member's_sign": {"agree": 2, "disagree": 4, "too_close_to_tell": 2}, "on_each_pair's_order": {"agree": 17, "disagree": 4, "too_close_to_tell": 7}}, "all methods": {"on_each_member's_sign": {"agree": 1, "disagree": 6, "too_close_to_tell": 1}, "on_each_pair's_order": {"agree": 9, "disagree": 13, "too_close_to_tell": 6}}, "HSE06-D3(BJ) against r²SCAN+rVV10": {"on_each_member's_sign": {"agree": 2, "disagree": 4, "too_close_to_tell": 2}, "on_each_pair's_order": {"agree": 19, "disagree": 3, "too_close_to_tell": 6}, "mean_difference": -0.18, "mean_absolute_difference_as_percent_of_the_mean_size": 145.5, "mean_absolute_difference_in_changes_between_members_as_percent_of_their_mean_size": 49.2}, "rev-vdW-DF2 against r²SCAN+rVV10": {"on_each_member's_sign": {"agree": 7, "disagree": 0, "too_close_to_tell": 1}, "on_each_pair's_order": {"agree": 20, "disagree": 0, "too_close_to_tell": 8}, "mean_difference": 0.025, "mean_absolute_difference_as_percent_of_the_mean_size": 24.2, "mean_absolute_difference_in_changes_between_members_as_percent_of_their_mean_size": 28.2}, "ωB97M-V against r²SCAN+rVV10": {"on_each_member's_sign": {"agree": 1, "disagree": 0, "too_close_to_tell": 2}, "on_each_pair's_order": {"agree": 3, "disagree": 0}, "mean_difference": -0.0433, "mean_absolute_difference_as_percent_of_the_mean_size": 48.2, "mean_absolute_difference_in_changes_between_members_as_percent_of_their_mean_size": 52.8}, "RPBE against r²SCAN+rVV10": {"on_each_member's_sign": {"agree": 6, "disagree": 1, "too_close_to_tell": 1}, "on_each_pair's_order": {"agree": 15, "disagree": 5, "too_close_to_tell": 8}, "mean_difference": 0.746, "mean_absolute_difference_as_percent_of_the_mean_size": 603.0, "mean_absolute_difference_in_changes_between_members_as_percent_of_their_mean_size": 95.7}, "CCSD(T) on a cluster against r²SCAN+rVV10": {"on_each_member's_sign": {"agree": 6, "disagree": 0, "too_close_to_tell": 1}, "on_each_pair's_order": {"agree": 9, "disagree": 4, "too_close_to_tell": 8}, "mean_difference": 0.103, "mean_absolute_difference_as_percent_of_the_mean_size": 120.0, "mean_absolute_difference_in_changes_between_members_as_percent_of_their_mean_size": 106.5}, "ωB97M-V on a cluster against r²SCAN+rVV10": {"on_each_member's_sign": {"agree": 5, "disagree": 0}, "on_each_pair's_order": {"agree": 4, "disagree": 1, "too_close_to_tell": 5}, "mean_difference": 0.036, "mean_absolute_difference_as_percent_of_the_mean_size": 93.0, "mean_absolute_difference_in_changes_between_members_as_percent_of_their_mean_size": 123.4}}}, {"quantity": "the adsorption energy, in eV", "methods_and_checks": [{"for": ["at the two atoms of one dimer (bare Ge and bare Ge)"], "about": "Plane-wave PAW DFT on slabs in the DFT code, with no zero-point terms. A learned potential proposed the structures, r²SCAN+rVV10 converged them, and any other method is a single point on those. This sort of step missed our check against measurements. Against 3 measured activation energies of hydrides' and HCl's sticking on Si(001) and Ge(001), with zero-point terms added and the lowest of our mechanisms for each, r²SCAN+rVV10 was off by 0.33 eV on average (98% of their mean size), and too low in each. On the same structures the error was 0.26 eV (77%) in HSE06-D3(BJ), 0.21 eV (62%) in rev-vdW-DF2, 0.19 eV (57%) in RPBE. An apparent activation energy of sticking is only a rough measure of the saddle's energy from the gas. RPBE has no dispersion term, so can put a state that dispersion binds, as it does a large adsorbed molecule, far too high. The methods' agreement is therefore also counted without it."}, {"for": ["at the two atoms of one dimer (bare Si and bare As)", "at the two atoms of one dimer (bare Si and bare C)", "at the two atoms of one dimer (bare Si and bare Ga)", "at the two atoms of one dimer (bare Si and bare Ge)", "at the two atoms of one dimer (bare Si and bare P)", "at the two atoms of one dimer (bare Si and bare Si)", "at the two atoms of one dimer (bare Si and bare Sn)"], "about": "Plane-wave PAW DFT on slabs in the DFT code, with no zero-point terms. A learned potential proposed the structures, r²SCAN+rVV10 converged them, and any other method is a single point on those. This sort of step missed our check against measurements. Against 3 measured activation energies of hydrides' and HCl's sticking on Si(001) and Ge(001), with zero-point terms added and the lowest of our mechanisms for each, r²SCAN+rVV10 was off by 0.33 eV on average (98% of their mean size), and too low in each. On the same structures the error was 0.26 eV (77%) in HSE06-D3(BJ), 0.21 eV (62%) in rev-vdW-DF2, 0.19 eV (57%) in RPBE. An apparent activation energy of sticking is only a rough measure of the saddle's energy from the gas. RPBE has no dispersion term, so can put a state that dispersion binds, as it does a large adsorbed molecule, far too high. The methods' agreement is therefore also counted without it. A value “on a cluster” is a hybrid's on the slab, corrected to the named method on a cluster that is cut from it, and so isn't independent of that hybrid's."}], "members": [{"member": "at the two atoms of one dimer (bare Ge and bare Ge)", "r²SCAN+rVV10": -0.43, "HSE06-D3(BJ)": -0.58, "rev-vdW-DF2": -0.39, "RPBE": 0.17, "ωB97M-V": -0.54}, {"member": "at the two atoms of one dimer (bare Si and bare As)", "r²SCAN+rVV10": -0.4, "CCSD(T) on a cluster": -0.53, "HSE06-D3(BJ)": -0.63, "rev-vdW-DF2": -0.42, "RPBE": 0.36, "ωB97M-V on a cluster": -0.56}, {"member": "at the two atoms of one dimer (bare Si and bare C)", "r²SCAN+rVV10": -0.45, "CCSD(T) on a cluster": -0.56, "HSE06-D3(BJ)": -0.66, "rev-vdW-DF2": -0.46, "RPBE": 0.31, "ωB97M-V": -0.63}, {"member": "at the two atoms of one dimer (bare Si and bare Ga)", "r²SCAN+rVV10": -0.46, "CCSD(T) on a cluster": -0.49, "HSE06-D3(BJ)": -0.61, "rev-vdW-DF2": -0.41, "RPBE": 0.12, "ωB97M-V on a cluster": -0.5}, {"member": "at the two atoms of one dimer (bare Si and bare Ge)", "r²SCAN+rVV10": -0.52, "CCSD(T) on a cluster": -0.57, "HSE06-D3(BJ)": -0.7, "rev-vdW-DF2": -0.51, "RPBE": 0.25, "ωB97M-V": -0.64}, {"member": "at the two atoms of one dimer (bare Si and bare P)", "r²SCAN+rVV10": -0.4, "CCSD(T) on a cluster": -0.53, "HSE06-D3(BJ)": -0.62, "rev-vdW-DF2": -0.42, "RPBE": 0.36, "ωB97M-V on a cluster": -0.56}, {"member": "at the two atoms of one dimer (bare Si and bare Si)", "r²SCAN+rVV10": -0.46, "CCSD(T) on a cluster": -0.45, "HSE06-D3(BJ)": -0.64, "rev-vdW-DF2": -0.43, "RPBE": 0.14, "ωB97M-V on a cluster": -0.57}, {"member": "at the two atoms of one dimer (bare Si and bare Sn)", "note": "Its own record lists a doubt. Its reaction energy is for the product in which SiH₃ goes to the Sn atom and SiH₃ to the Si atom, and its other values are for a path on which SiH₃ goes to the Si atom and SiH₃ to the Sn atom.", "r²SCAN+rVV10": -0.54, "CCSD(T) on a cluster": -0.56, "HSE06-D3(BJ)": -0.69, "rev-vdW-DF2": -0.5, "RPBE": 0.16, "ωB97M-V on a cluster": -0.63}], "agreement": {"margin": 0.03, "all methods but RPBE and CCSD(T) on a cluster and ωB97M-V on a cluster": {"on_each_member's_sign": {"agree": 8, "disagree": 0}, "on_each_pair's_order": {"agree": 11, "disagree": 0, "too_close_to_tell": 17}}, "all methods": {"on_each_member's_sign": {"agree": 0, "disagree": 8}, "on_each_pair's_order": {"agree": 2, "disagree": 14, "too_close_to_tell": 12}}, "HSE06-D3(BJ) against r²SCAN+rVV10": {"on_each_member's_sign": {"agree": 8, "disagree": 0}, "on_each_pair's_order": {"agree": 12, "disagree": 0, "too_close_to_tell": 16}, "mean_difference": -0.184, "mean_absolute_difference_as_percent_of_the_mean_size": 40.2, "mean_absolute_difference_in_changes_between_members_as_percent_of_their_mean_size": 64.9}, "rev-vdW-DF2 against r²SCAN+rVV10": {"on_each_member's_sign": {"agree": 8, "disagree": 0}, "on_each_pair's_order": {"agree": 14, "disagree": 0, "too_close_to_tell": 14}, "mean_difference": 0.015, "mean_absolute_difference_as_percent_of_the_mean_size": 6.0, "mean_absolute_difference_in_changes_between_members_as_percent_of_their_mean_size": 57.1}, "ωB97M-V against r²SCAN+rVV10": {"on_each_member's_sign": {"agree": 3, "disagree": 0}, "on_each_pair's_order": {"agree": 1, "disagree": 0, "too_close_to_tell": 2}, "mean_difference": -0.137, "mean_absolute_difference_as_percent_of_the_mean_size": 29.3, "mean_absolute_difference_in_changes_between_members_as_percent_of_their_mean_size": 77.8}, "RPBE against r²SCAN+rVV10": {"on_each_member's_sign": {"agree": 0, "disagree": 8}, "on_each_pair's_order": {"agree": 12, "disagree": 4, "too_close_to_tell": 12}, "mean_difference": 0.691, "mean_absolute_difference_as_percent_of_the_mean_size": 151.1, "mean_absolute_difference_in_changes_between_members_as_percent_of_their_mean_size": 158.9}, "CCSD(T) on a cluster against r²SCAN+rVV10": {"on_each_member's_sign": {"agree": 7, "disagree": 0}, "on_each_pair's_order": {"agree": 6, "disagree": 4, "too_close_to_tell": 11}, "mean_difference": -0.0657, "mean_absolute_difference_as_percent_of_the_mean_size": 14.9, "mean_absolute_difference_in_changes_between_members_as_percent_of_their_mean_size": 107.5}, "ωB97M-V on a cluster against r²SCAN+rVV10": {"on_each_member's_sign": {"agree": 5, "disagree": 0}, "on_each_pair's_order": {"agree": 4, "disagree": 2, "too_close_to_tell": 4}, "mean_difference": -0.112, "mean_absolute_difference_as_percent_of_the_mean_size": 24.8, "mean_absolute_difference_in_changes_between_members_as_percent_of_their_mean_size": 91.2}}}, {"quantity": "the reaction energy, in eV", "methods_and_checks": [{"for": ["at the two atoms of one dimer (bare Ge and bare Ge)"], "about": "Plane-wave PAW DFT on slabs in the DFT code, with no zero-point terms. A learned potential proposed the structures, r²SCAN+rVV10 converged them, and any other method is a single point on those. This sort of step missed our check against measurements. Against 3 measured activation energies of hydrides' and HCl's sticking on Si(001) and Ge(001), with zero-point terms added and the lowest of our mechanisms for each, r²SCAN+rVV10 was off by 0.33 eV on average (98% of their mean size), and too low in each. On the same structures the error was 0.26 eV (77%) in HSE06-D3(BJ), 0.21 eV (62%) in rev-vdW-DF2, 0.19 eV (57%) in RPBE. An apparent activation energy of sticking is only a rough measure of the saddle's energy from the gas. RPBE has no dispersion term, so can put a state that dispersion binds, as it does a large adsorbed molecule, far too high. The methods' agreement is therefore also counted without it."}, {"for": ["at the two atoms of one dimer (bare Si and bare As)", "at the two atoms of one dimer (bare Si and bare C)", "at the two atoms of one dimer (bare Si and bare Ga)", "at the two atoms of one dimer (bare Si and bare Ge)", "at the two atoms of one dimer (bare Si and bare P)", "at the two atoms of one dimer (bare Si and bare Sb)", "at the two atoms of one dimer (bare Si and bare Si)", "at the two atoms of one dimer (bare Si and bare Sn)"], "about": "Plane-wave PAW DFT on slabs in the DFT code, with no zero-point terms. A learned potential proposed the structures, r²SCAN+rVV10 converged them, and any other method is a single point on those. This sort of step missed our check against measurements. Against 3 measured activation energies of hydrides' and HCl's sticking on Si(001) and Ge(001), with zero-point terms added and the lowest of our mechanisms for each, r²SCAN+rVV10 was off by 0.33 eV on average (98% of their mean size), and too low in each. On the same structures the error was 0.26 eV (77%) in HSE06-D3(BJ), 0.21 eV (62%) in rev-vdW-DF2, 0.19 eV (57%) in RPBE. An apparent activation energy of sticking is only a rough measure of the saddle's energy from the gas. RPBE has no dispersion term, so can put a state that dispersion binds, as it does a large adsorbed molecule, far too high. The methods' agreement is therefore also counted without it. A value “on a cluster” is a hybrid's on the slab, corrected to the named method on a cluster that is cut from it, and so isn't independent of that hybrid's."}], "members": [{"member": "at the two atoms of one dimer (bare Ge and bare Ge)", "r²SCAN+rVV10": -2.25, "HSE06-D3(BJ)": -2.44, "rev-vdW-DF2": -1.96, "RPBE": -1.33, "ωB97M-V": -2.42}, {"member": "at the two atoms of one dimer (bare Si and bare As)", "note": "The program warned of one of its states in HSE06-D3(BJ).", "r²SCAN+rVV10": -0.58, "HSE06-D3(BJ)": -0.82, "rev-vdW-DF2": -0.59, "RPBE": 0.17}, {"member": "at the two atoms of one dimer (bare Si and bare C)", "r²SCAN+rVV10": -2.61, "CCSD(T) on a cluster": -2.75, "HSE06-D3(BJ)": -2.93, "rev-vdW-DF2": -2.49, "RPBE": -1.64, "ωB97M-V": -2.87}, {"member": "at the two atoms of one dimer (bare Si and bare Ga)", "note": "The program warned of one of its states in HSE06-D3(BJ).", "r²SCAN+rVV10": -1.26, "HSE06-D3(BJ)": -1.33, "rev-vdW-DF2": -1.34, "RPBE": -0.78}, {"member": "at the two atoms of one dimer (bare Si and bare Ge)", "r²SCAN+rVV10": -2.41, "CCSD(T) on a cluster": -2.55, "HSE06-D3(BJ)": -2.6, "rev-vdW-DF2": -2.16, "RPBE": -1.54, "ωB97M-V": -2.55}, {"member": "at the two atoms of one dimer (bare Si and bare P)", "note": "The program warned of one of its states in HSE06-D3(BJ).", "r²SCAN+rVV10": -0.89, "HSE06-D3(BJ)": -1.16, "rev-vdW-DF2": -0.9, "RPBE": -0.08}, {"member": "at the two atoms of one dimer (bare Si and bare Sb)", "note": "Other bonds changed too, so its value isn't this step's."}, {"member": "at the two atoms of one dimer (bare Si and bare Si)", "r²SCAN+rVV10": -2.69, "CCSD(T) on a cluster": -2.76, "HSE06-D3(BJ)": -2.89, "rev-vdW-DF2": -2.51, "RPBE": -1.9, "ωB97M-V on a cluster": -2.79}, {"member": "at the two atoms of one dimer (bare Si and bare Sn)", "note": "Its own record lists a doubt. Its reaction energy is for the product in which SiH₃ goes to the Sn atom and SiH₃ to the Si atom, and its other values are for a path on which SiH₃ goes to the Si atom and SiH₃ to the Sn atom.", "r²SCAN+rVV10": -2.14, "HSE06-D3(BJ)": -2.33, "rev-vdW-DF2": -1.88, "RPBE": -1.33}], "agreement": {"margin": 0.03, "all methods but RPBE and CCSD(T) on a cluster and ωB97M-V on a cluster": {"on_each_member's_sign": {"agree": 8, "disagree": 0}, "on_each_pair's_order": {"agree": 27, "disagree": 1}}, "all methods": {"on_each_member's_sign": {"agree": 7, "disagree": 1}, "on_each_pair's_order": {"agree": 26, "disagree": 1, "too_close_to_tell": 1}}, "HSE06-D3(BJ) against r²SCAN+rVV10": {"on_each_member's_sign": {"agree": 8, "disagree": 0}, "on_each_pair's_order": {"agree": 27, "disagree": 1}, "mean_difference": -0.209, "mean_absolute_difference_as_percent_of_the_mean_size": 11.3, "mean_absolute_difference_in_changes_between_members_as_percent_of_their_mean_size": 8.6}, "rev-vdW-DF2 against r²SCAN+rVV10": {"on_each_member's_sign": {"agree": 8, "disagree": 0}, "on_each_pair's_order": {"agree": 27, "disagree": 0, "too_close_to_tell": 1}, "mean_difference": 0.125, "mean_absolute_difference_as_percent_of_the_mean_size": 8.1, "mean_absolute_difference_in_changes_between_members_as_percent_of_their_mean_size": 17.7}, "ωB97M-V against r²SCAN+rVV10": {"on_each_member's_sign": {"agree": 3, "disagree": 0}, "on_each_pair's_order": {"agree": 3, "disagree": 0}, "mean_difference": -0.19, "mean_absolute_difference_as_percent_of_the_mean_size": 7.8, "mean_absolute_difference_in_changes_between_members_as_percent_of_their_mean_size": 33.3}, "RPBE against r²SCAN+rVV10": {"on_each_member's_sign": {"agree": 7, "disagree": 1}, "on_each_pair's_order": {"agree": 27, "disagree": 0, "too_close_to_tell": 1}, "mean_difference": 0.8, "mean_absolute_difference_as_percent_of_the_mean_size": 43.2, "mean_absolute_difference_in_changes_between_members_as_percent_of_their_mean_size": 16.8}, "CCSD(T) on a cluster against r²SCAN+rVV10": {"on_each_member's_sign": {"agree": 3, "disagree": 0}, "on_each_pair's_order": {"agree": 2, "disagree": 0, "too_close_to_tell": 1}, "mean_difference": -0.117, "mean_absolute_difference_as_percent_of_the_mean_size": 4.5, "mean_absolute_difference_in_changes_between_members_as_percent_of_their_mean_size": 25.0}}}]}